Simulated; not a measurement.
{"formula": "CaAgP", "space_group": "Pnma", "property": "orbital make-up of the electronic states", "method": {"name": "r²SCAN, with Löwdin's projections of the states", "program": "our DFT code", "known_error": "In our tests on 61 crystals, our DFT code and VASP agreed within 0.05 eV on a centre and 1 point on a share nine times in ten, but another choice of orbitals often changes a share by 10 to 60% of itself, and typically moves a centre by 0.1 eV, or by 0.3 for an early metal's d and 0.7 for a metal's p."}, "notes": ["Our DFT code projects the states on free atoms' orbitals, made orthogonal by Löwdin's method, and our own script averages over energy, so counts and shares are approximate.", "A shell's centre is the mean energy of the middle 80% of its filled states, over all its element's atoms, and its marks are the means around their 10% and 90% points. Its count includes its share of the bonds, so a formally empty shell has one too.", "Energies are from the valence-band top, and states are counted down to −12 eV, or −17 for P 3p. A shell may have gaps between its marks, so its centre is a mean and needn't be a level. Weight in a distant band can pull a mark far out, and the centre too.", "The shares of the highest filled and the lowest empty state are means over any states that are degenerate with them. Those within 0.3 eV can differ, since a flatter band nearby can outweigh that state.", "The empty d shell of Ca is projected on for the shares, and not for the counts.", "The d shell of Ca is wide enough to take in part of the neighbours' states, so its weight in the filled states can be too high."], "caution": "Some of these results are doubtful; see the notes after them.", "values": {"filled_shells": {"Ag 4d": {"electrons_per_atom": 9.9, "centre_eV": -5.27, "lower_mark_eV": -6.0, "upper_mark_eV": -3.8}, "P 3p": {"electrons_per_atom": 4.7, "centre_eV": -2.91, "lower_mark_eV": -5.8, "upper_mark_eV": -1.2}}, "shares_within_0.3_eV_of_the_valence_band_top_percent": {"P 3p": 72, "Ag 4d": 15, "Ca 3d": 9, "the rest": 3}, "shares_within_0.3_eV_of_the_conduction_band_bottom_percent": {"Ca 3d": 47, "P 3p": 7, "Ag 4d": 3, "the rest": 43}, "shares_of_the_highest_filled_state_percent": {"P 3p": 78, "Ag 4d": 16, "Ca 3d": 4, "the rest": 1}, "shares_of_the_lowest_empty_state_percent": {"Ca 3d": 9, "P 3p": 5, "Ag 4d": 1, "the rest": 85}}, "structure": {"cell": {"a": 7.143, "b": 4.18, "c": 8.02}, "sites": [["Ca", "4c", 0.0313, 0.25, 0.1828], ["Ag", "4c", 0.141, 0.25, 0.5596], ["P", "4c", 0.2527, 0.25, 0.8759]], "relaxed_in": "r²SCAN", "starting_structure": "a calculated one from the Open Quantum Materials Database"}, "ground_state": {"method": "r²SCAN", "program": "our DFT code", "energy_above_hull_meV_per_atom": 12, "magnetic_order": "none"}, "notes_on_the_results": {"notes": ["The rest of the states lies in shells that aren't named, such as most elements' outer s, or in no orbital, as between the atoms. At the conduction-band bottom it is so large that the named shells are a poor description. Most metals' empty p shells aren't projected on, so their neighbours' counts and shares take in part of that weight.", "The remaining notes are on the crystal's structure and ground state.", "The crystal lies 12 meV per atom above another structure of this formula, a measured one (COD 7209300) in space group P-62m.", "At its size, the gap in r²SCAN is typically 20 to 40% too narrow, by our tests, and can be under half the real one."]}, "run_times": {"this_property": ["Our DFT code, r²SCAN single point with density of states, 2 runs (12 atoms, 112 k-points, 728-point k-mesh for the density of states): 19 to 21 s each on 16 vCPUs (AMD EPYC).", "Of these, the runs added for the analysis of the shells (methods run: r²SCAN) used 5.1 vCPU-minutes.", "Of these, the runs added for the analysis of the band edges (methods run: r²SCAN) used 5.6 vCPU-minutes.", "A calculation may also rest on runs that weren't added for it."]}}